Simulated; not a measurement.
{"material": "amorphous SiO₂/largely crystalline HfO₂ with an oxide layer of 75% Sc and 25% Zr", "family": "dipole layers between amorphous silica and largely crystalline hafnia", "design": {"dopant": "Sc", "codopant": "Zr", "share": 25}, "added_cations_1e14_per_cm2": {"Sc": 5.44, "Zr": 1.81}, "method": "Learned potentials made this structure. NEP89 quenched the two films, and PET-MAD relaxed them, and then, with every mass set to 25 u, melted the middle of the stack at 5000 K, held it at 3200 K for 4.5 ps, cooled it to 1400 K in 9 ps and then to 100 K, and relaxed it. r²SCAN at 500 eV (PAW, Γ point, dipole correction) then relaxed it for up to 12 steps, towards 0.12 eV/Å. Atoms tagged 0 stayed where the potentials put them, and those tagged 2 moved as one body. The undoped stacks' and crystalline oxides' values were calculated beforehand in the DFT code, with the same PAW files. A threshold shift is the vacuum step of a blank, which is the same stack with a layer of HfO₂, less this stack's.", "check_against_measurements": "This method missed its check: for six elements, differences between mean shifts were 0.32 V off, where 0.25 was allowed and predicting no change gives 0.44. That supports a large change's direction, and not its size. The other quantities are unchecked. Measured with Sc alone, in other stacks: −0.05 V for a whole film of its oxide, with fixed charge taken out (Adachi et al., ECS Transactions 11(4), 157, 2007). No measured shift was compared for Zr.", "limits": "There is no silicon channel, gate metal or fixed charge, and the layer was put at the interface by hand. The potentials have no explicit long-range electrostatics. PET-MAD's energies favour large dipoles more than r²SCAN's do, so it probably exaggerates differences between layers. The slab's free faces can set its gap. The melt's height is fixed by an assumed volume for each oxide, which the added thickness mostly repeats.", "note": "This is one small glass. Its step scatters from glass to glass by 0.6 to 1.2 V, depending on the layer, so only the mean of many is a prediction. A state's shares are as the DFT code divides it among the atoms, and another division would give other shares.", "zero_of_the_shifts": "The blank only adds HfO₂ to HfO₂, which should shift nothing, yet its vacuum step lies 0.26 ± 0.05 V from that of the stack with no layer, for an unknown cause. So the zero of these shifts is unsure by about that much, and those from the blank were mostly more negative than the measured ones. This layer's mean shift is negative from the blank and positive from the stack with no layer, so the calculation doesn't show which way it moves a threshold.", "threshold_shift_of_all_cells_V": {"mean": -0.124, "standard_error": 0.065, "cells": 127, "mean_from_the_stack_with_no_layer": 0.14}, "r2SCAN": {"vacuum_step_hafnia_less_silica_eV": -1.874, "slab_gap_eV": 4.173, "highest_filled_state_shares": {"O": 0.94, "Si": 0.03, "Hf": 0.01, "Sc": 0.02, "Zr": 0.0}, "lowest_empty_state_shares": {"O": 0.33, "Si": 0.0, "Hf": 0.32, "Sc": 0.34, "Zr": 0.02}, "threshold_shift_V": 0.847, "largest_force_left_eV_per_angstrom": 0.117, "dopants": {"Sc": {"effective_coordination_number": 5.06, "oxygen_bond_angstrom": 2.091, "share_of_its_oxygens_on_Si": 0.36, "share_of_its_oxygens_on_Hf": 0.64}, "Zr": {"effective_coordination_number": 5.24, "oxygen_bond_angstrom": 2.075, "share_of_its_oxygens_on_Si": 0.4, "share_of_its_oxygens_on_Hf": 0.5}}, "Si_O_Si_bridges": 41, "oxygens_on_one_Si": 14, "O_O_bonds": 0}, "structure_from_the_learned_potentials": {"cell_angstrom": [10.5, 10.5, 29.0], "elements": "O Si O Si O O O O O O Si O Si O O O O Si O Si O O O Si O O Si O O O O Si Si Si O O Si O Si O O O O O O O Si Si Si O Si O Si Si O Si O O O O Si O Si Si O O O O O O Si O O Hf O O O O O O O Hf O O Hf O O Hf Hf Hf Hf O O O O O Hf O O O O O Hf O Hf Hf Hf O Hf O Hf Hf O O O Hf O Hf Hf O O O O Hf O O O O O O Hf O O Hf O O Hf O O Hf Hf O O O O O O Sc Sc O O Zr Sc O Sc Sc O Sc O O Zr O O O O", "tags": "100011000101101101011011100110011111000111001110001001111000010000000100112112122211122211122211212112212121122112112112212212222112221121122211111111111111111111111", "positions_angstrom": [[1.511, 3.908, 9.524], [8.499, 0.38, 6.531], [6.005, 5.307, 8.123], [9.253, 5.872, 7.066], [6.287, 2.484, 14.517], [6.803, 3.597, 10.14], [2.183, 1.842, 8.312], [8.112, 10.235, 7.974], [0.698, 2.908, 6.391], [6.36, 9.11, 9.658], [9.8, 2.844, 7.238], [6.271, 7.308, 11.573], [1.032, 2.317, 9.352], [5.594, 0.103, 7.504], [10.345, 8.222, 18.641], [7.814, 4.948, 12.785], [1.512, 9.627, 7.98], [7.081, 8.643, 11.06], [10.091, 1.973, 8.575], [9.367, 6.998, 9.912], [4.241, 4.12, 9.786], [7.318, 10.379, 5.519], [6.647, 1.117, 9.708], [2.778, 4.442, 10.421], [10.019, 3.563, 11.721], [7.854, 5.862, 6.233], [1.434, 7.113, 6.216], [1.005, 2.651, 13.683], [2.684, 8.398, 9.987], [1.994, 0.681, 5.951], [9.397, 4.352, 7.604], [3.255, 0.81, 16.4], [0.904, 2.843, 12.081], [9.219, 4.939, 12.008], [2.141, 6.024, 14.34], [2.698, 5.998, 10.814], [5.011, 2.874, 6.316], [5.503, 6.865, 6.016], [4.252, 7.87, 6.023], [8.587, 8.206, 10.604], [1.528, 7.744, 12.501], [1.048, 1.723, 10.878], [9.069, 6.907, 8.329], [4.816, 9.271, 5.308], [10.39, 5.745, 12.816], [8.944, 5.593, 10.561], [6.826, 2.141, 10.929], [2.5, 8.381, 8.372], [2.096, 2.129, 6.707], [8.59, 2.023, 6.508], [1.83, 7.367, 10.931], [5.71, 4.23, 5.735], [5.738, 3.947, 8.999], [0.843, 6.751, 13.642], [3.746, 2.28, 13.929], [5.151, 2.771, 13.338], [0.424, 7.224, 10.194], [1.685, 7.072, 7.836], [0.053, 6.23, 6.098], [9.991, 10.393, 6.225], [1.025, 9.971, 6.45], [4.954, 4.417, 13.179], [6.66, 10.376, 8.686], [6.28, 5.552, 6.522], [3.852, 8.416, 7.49], [5.303, 1.534, 5.434], [3.381, 3.003, 6.282], [5.571, 2.79, 7.86], [1.128, 8.597, 5.622], [2.331, 3.752, 11.899], [5.718, 0.02, 5.881], [2.946, 6.941, 5.531], [1.215, 0.324, 19.864], [8.419, 9.243, 18.314], [6.451, 9.228, 21.873], [4.262, 4.815, 15.813], [2.683, 8.465, 19.044], [6.448, 3.981, 21.874], [4.797, 7.327, 14.298], [8.201, 3.655, 23.685], [8.2, 8.906, 23.686], [4.698, 5.095, 22.168], [2.127, 2.981, 18.824], [8.254, 0.018, 19.96], [0.199, 2.104, 15.684], [9.949, 9.229, 21.869], [1.207, 1.213, 23.632], [8.199, 10.344, 22.159], [8.869, 6.458, 15.906], [3.096, 1.513, 19.66], [8.408, 3.914, 18.014], [9.952, 1.254, 21.678], [4.701, 1.213, 23.632], [2.947, 3.982, 21.875], [8.27, 4.485, 15.91], [8.047, 1.883, 11.892], [4.701, 10.343, 22.16], [4.731, 0.008, 20.03], [1.198, 3.653, 23.692], [10.364, 7.228, 14.85], [9.949, 2.674, 17.529], [6.45, 6.505, 21.683], [2.949, 7.759, 23.264], [8.264, 5.166, 19.982], [2.949, 2.506, 23.26], [2.984, 3.922, 17.295], [9.95, 2.508, 23.26], [2.133, 8.381, 16.433], [1.272, 9.449, 17.888], [1.195, 8.906, 23.686], [1.2, 5.094, 22.167], [9.851, 6.517, 19.554], [4.997, 7.862, 16.891], [2.952, 1.259, 21.672], [9.298, 1.269, 14.725], [3.084, 6.575, 19.602], [4.695, 3.653, 23.688], [6.431, 6.246, 19.52], [4.586, 9.225, 18.358], [9.953, 3.978, 21.873], [8.193, 1.216, 23.63], [1.206, 5.751, 19.999], [1.206, 6.466, 23.636], [1.198, 10.345, 22.159], [7.998, 8.117, 16.689], [2.954, 6.509, 21.68], [2.948, 9.233, 21.878], [9.949, 6.505, 21.682], [8.202, 6.465, 23.638], [8.175, 2.549, 19.546], [6.48, 1.44, 19.478], [6.448, 1.256, 21.674], [4.701, 8.903, 23.686], [6.451, 7.757, 23.264], [4.833, 2.498, 19.418], [6.821, 2.595, 17.295], [9.95, 7.761, 23.262], [4.649, 5.295, 20.058], [5.04, 7.725, 19.538], [6.448, 2.508, 23.258], [8.202, 5.095, 22.165], [4.7, 6.462, 23.642], [6.442, 10.362, 17.988], [6.641, 5.215, 17.816], [7.242, 9.679, 12.267], [9.935, 0.018, 17.776], [4.412, 10.309, 15.925], [6.243, 8.393, 15.377], [2.734, 3.955, 14.096], [4.027, 2.214, 16.65], [2.915, 5.902, 17.709], [6.147, 6.097, 13.08], [7.881, 0.685, 13.439], [9.578, 5.684, 17.74], [6.075, 1.068, 16.088], [6.261, 4.141, 16.028], [1.677, 0.738, 16.031], [9.891, 1.333, 19.405], [5.498, 2.107, 11.911], [6.93, 10.223, 15.014], [3.448, 6.936, 15.812], [7.233, 6.707, 14.705], [7.972, 7.667, 19.476], [3.064, 0.234, 17.988], [1.661, 3.678, 15.907]]}, "structure_after_r2SCAN": {"cell_angstrom": [10.5, 10.5, 29.0], "elements": "O Si O Si O O O O O O Si O Si O O O O Si O Si O O O Si O O Si O O O O Si Si Si O O Si O Si O O O O O O O Si Si Si O Si O Si Si O Si O O O O Si O Si Si O O O O O O Si O O Hf O O O O O O O Hf O O Hf O O Hf Hf Hf Hf O O O O O Hf O O O O O Hf O Hf Hf Hf O Hf O Hf Hf O O O Hf O Hf Hf O O O O Hf O O O O O O Hf O O Hf O O Hf O O Hf Hf O O O O O O Sc Sc O O Zr Sc O Sc Sc O Sc O O Zr O O O O", "tags": "100011000101101101011011100110011111000111001110001001111000010000000100112112122211122211122211212112212121122112112112212212222112221121122211111111111111111111111", "positions_angstrom": [[1.488, 3.882, 9.518], [8.499, 0.38, 6.531], [6.005, 5.307, 8.123], [9.253, 5.872, 7.066], [6.505, 2.337, 14.407], [6.796, 3.599, 10.159], [2.183, 1.842, 8.312], [8.112, 10.235, 7.974], [0.698, 2.908, 6.391], [6.35, 9.11, 9.65], [9.8, 2.844, 7.238], [6.325, 7.132, 11.4], [1.032, 2.286, 9.338], [5.594, 0.103, 7.504], [10.717, 8.068, 18.377], [7.961, 4.757, 12.674], [1.512, 9.627, 7.98], [7.072, 8.538, 11.001], [10.091, 1.973, 8.575], [9.432, 6.997, 9.893], [4.246, 4.118, 9.753], [7.318, 10.379, 5.519], [6.67, 1.141, 9.641], [2.783, 4.418, 10.363], [10.158, 3.46, 11.674], [7.854, 5.862, 6.233], [1.434, 7.113, 6.216], [1.201, 2.536, 13.599], [2.76, 8.397, 9.973], [1.994, 0.681, 5.951], [9.397, 4.352, 7.604], [3.614, 0.708, 16.146], [1.04, 2.741, 12.016], [9.384, 4.845, 11.953], [2.35, 5.899, 14.207], [2.666, 5.966, 10.751], [5.011, 2.874, 6.316], [5.503, 6.865, 6.016], [4.252, 7.87, 6.023], [8.597, 8.167, 10.578], [1.646, 7.71, 12.474], [1.148, 1.622, 10.827], [9.069, 6.907, 8.329], [4.816, 9.271, 5.308], [10.541, 5.639, 12.804], [9.144, 5.553, 10.53], [6.905, 2.106, 10.877], [2.5, 8.381, 8.372], [2.096, 2.129, 6.707], [8.59, 2.023, 6.508], [1.884, 7.378, 10.893], [5.71, 4.23, 5.735], [5.738, 3.947, 8.999], [1.036, 6.656, 13.579], [3.916, 2.122, 13.922], [5.309, 2.606, 13.295], [0.463, 7.354, 10.178], [1.685, 7.072, 7.836], [0.053, 6.23, 6.098], [9.991, 10.393, 6.225], [1.025, 9.971, 6.45], [5.087, 4.238, 13.082], [6.66, 10.376, 8.686], [6.28, 5.552, 6.522], [3.852, 8.416, 7.49], [5.303, 1.534, 5.434], [3.381, 3.003, 6.282], [5.571, 2.79, 7.86], [1.128, 8.597, 5.622], [2.448, 3.67, 11.83], [5.718, 0.02, 5.881], [2.946, 6.941, 5.531], [1.61, 0.139, 19.623], [8.802, 9.084, 18.086], [6.869, 9.067, 21.624], [4.542, 4.673, 15.66], [3.071, 8.327, 18.814], [6.867, 3.82, 21.626], [5.042, 7.163, 14.092], [8.62, 3.494, 23.437], [8.619, 8.746, 23.438], [5.117, 4.935, 21.919], [2.451, 2.812, 18.667], [8.659, -0.139, 19.718], [0.486, 1.894, 15.506], [10.368, 9.068, 21.621], [1.626, 1.052, 23.384], [8.618, 10.183, 21.911], [9.079, 6.3, 15.718], [3.501, 1.349, 19.415], [8.751, 3.762, 17.827], [10.371, 1.094, 21.43], [5.12, 1.052, 23.384], [3.365, 3.821, 21.626], [8.52, 4.313, 15.707], [8.179, 1.771, 11.752], [5.119, 10.182, 21.912], [5.126, -0.158, 19.793], [1.616, 3.492, 23.444], [10.599, 7.17, 14.792], [10.264, 2.524, 17.337], [6.868, 6.344, 21.435], [3.368, 7.598, 23.016], [8.665, 5.008, 19.741], [3.368, 2.345, 23.011], [3.261, 3.78, 17.128], [10.368, 2.348, 23.012], [2.487, 8.259, 16.215], [1.643, 9.327, 17.668], [1.614, 8.745, 23.438], [1.618, 4.933, 21.919], [10.258, 6.357, 19.29], [5.314, 7.739, 16.632], [3.371, 1.098, 21.424], [9.611, 1.061, 14.508], [3.488, 6.448, 19.371], [5.114, 3.492, 23.44], [6.832, 6.126, 19.302], [4.952, 9.084, 18.116], [10.371, 3.817, 21.625], [8.611, 1.055, 23.382], [1.609, 5.594, 19.767], [1.624, 6.305, 23.388], [1.617, 10.184, 21.911], [8.229, 7.934, 16.519], [3.373, 6.348, 21.432], [3.367, 9.073, 21.629], [10.368, 6.344, 21.434], [8.62, 6.304, 23.39], [8.57, 2.396, 19.369], [6.874, 1.293, 19.255], [6.866, 1.095, 21.426], [5.119, 8.742, 23.438], [6.869, 7.596, 23.016], [5.222, 2.346, 19.269], [7.158, 2.438, 17.18], [10.368, 7.6, 23.014], [5.054, 5.156, 19.812], [5.439, 7.581, 19.271], [6.866, 2.347, 23.009], [8.62, 4.934, 21.917], [5.118, 6.302, 23.394], [6.815, 10.206, 17.78], [6.985, 5.093, 17.605], [7.207, 9.502, 12.275], [10.306, -0.114, 17.526], [4.777, 10.218, 15.658], [6.537, 8.283, 15.101], [2.939, 3.845, 13.971], [4.364, 2.098, 16.551], [3.212, 5.771, 17.509], [6.301, 5.92, 12.908], [8.136, 0.515, 13.264], [9.917, 5.522, 17.496], [6.444, 0.911, 15.966], [6.535, 3.973, 15.901], [2.03, 0.598, 15.818], [10.28, 1.192, 19.177], [5.618, 1.933, 11.878], [7.336, 10.099, 14.916], [3.744, 6.792, 15.631], [7.501, 6.596, 14.451], [8.394, 7.519, 19.274], [3.452, 0.084, 17.732], [1.926, 3.524, 15.779]]}, "run_times": ["melt and quench of 2 cells with the learned potential PET-MAD, 64 runs (165 atoms): 1,986 to 4,777 s each on 4 vCPUs (AMD EPYC, Intel Xeon).", "r²SCAN relaxation, 128 runs (165 atoms): 116 to 967 s each on 16 vCPUs (AMD EPYC, Intel Xeon).", "HSE06 single point, 4 runs (165 atoms): 430 to 681 s each on 16 vCPUs (AMD EPYC)."]}